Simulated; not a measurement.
{"formula": "YCoNiSi2", "space_group": "I-4m2", "property": "band gap", "method": {"name": "HSE06, without phonons or spin–orbit coupling", "program": "dft", "known_error": "In our tests HSE06 closed several narrow gaps, of up to 0.3 eV, and an optical one of 0.75 eV. A zero can also be false where the real crystal has a lower symmetry."}, "notes": ["The remaining notes are on the crystal's structure and ground state.", "r²SCAN can give a metal moments that are too large, or that the real one lacks, and can choose the wrong order."], "structure": {"cell": {"a": 3.932, "c": 9.558}, "sites": [["Y", "2a", 0, 0, 0], ["Co", "2c", 0, 0.5, 0.25], ["Ni", "2d", 0, 0.5, 0.75], ["Si", "4e", 0, 0, 0.3715]], "relaxed_in": "r²SCAN", "starting_structure": "a calculated one from the Alexandria database"}, "values": {"band_gap_eV": 0.0}, "ground_state": {"method": "r²SCAN", "program": "dft", "energy_above_hull_meV_per_atom": 0, "band_gap_eV": 0.0, "magnetic_order": "ferromagnetic"}, "notes_on_the_results": {"notes": ["Neither spin has a gap at the Fermi level in HSE06."]}, "run_times": {"this_property": ["HSE06 single point with band energies (5 atoms, 243 k-points, bands at 9 k-points, spin-polarised): 28 s on 16 vCPUs (AMD EPYC).", "HSE06 single point (5 atoms, 243 k-points, spin-polarised): 22 s on 16 vCPUs (AMD EPYC).", "Together these used 13 vCPU-minutes."]}}